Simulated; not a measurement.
{"formula": "AgZn2GaS4", "space_group": "I-42m", "property": "Seebeck coefficient against doping and temperature", "of": {"carriers": "holes"}, "method": {"name": "Boltzmann equation at a constant relaxation time, on r²SCAN's bands with spin–orbit coupling", "program": "Our DFT code and BoltzTraP2 26.3.1"}, "notes": ["BoltzTraP2 interpolated the bands from 182 k-points that symmetry leaves distinct, and misses further points near the edges by about 1 meV.", "Each mass is that of one parabolic band with as many holes and the same conductivity or Seebeck coefficient.", "The values without an axis are for grains of all orientations side by side.", "While one sign of carrier conducts, the coefficient depends on how the relaxation time changes with energy, and not on its length. The second set of values has scattering in proportion to the density of states, which in doped crystals missed measurements by more, nearly always falling short, and sometimes had the wrong sign.", "Doping only moves the Fermi level in the static crystal's bands, which is crude at 10²¹ per cm³. Phonon drag and polarons are left out, and whether the crystal can be so doped or so heated isn't calculated.", "The remaining notes are on the crystal's structure and ground state.", "r²SCAN puts Cu's and Ag's filled d levels too high, so such a compound's gap is typically 0.6 to 1.1 eV too narrow, and can close."], "caution": "Some of these results are doubtful; see the notes after them.", "values": {"net_doping_per_cm3": [1e+18, 1e+19, 1e+20, 1e+21], "seebeck_coefficient_microvolt_per_K": {"300 K": [626, 429, 245, 100], "600 K": [741, 543, 348, 168], "900 K": [797, 599, 401, 211]}, "seebeck_coefficient_with_scattering_by_density_of_states_microvolt_per_K": {"300 K": [502, 309, 144, 41], "600 K": [641, 444, 252, 92], "900 K": [718, 520, 324, 147]}, "seebeck_coefficient_by_axis_microvolt_per_K": {"a": {"300 K": [630, 433, 247, 101], "600 K": [744, 546, 350, 170], "900 K": [801, 603, 406, 215]}, "c": {"300 K": [617, 422, 242, 98], "600 K": [736, 538, 342, 162], "900 K": [788, 589, 392, 200]}}, "conductivity_over_relaxation_time_1e18_per_ohm_m_s": {"300 K": [0.024, 0.24, 2.4, 21], "600 K": [0.019, 0.19, 1.9, 16], "900 K": [0.015, 0.15, 1.5, 13]}, "conductivity_over_relaxation_time_by_axis_1e18_per_ohm_m_s": {"a": {"300 K": [0.024, 0.24, 2.4, 21], "600 K": [0.019, 0.19, 1.9, 17], "900 K": [0.015, 0.15, 1.5, 14]}, "c": {"300 K": [0.025, 0.24, 2.3, 20], "600 K": [0.018, 0.18, 1.8, 16], "900 K": [0.014, 0.14, 1.4, 12]}}, "fermi_level_below_the_valence_band_top_eV": {"300 K": [-0.11, -0.05, 0.02, 0.12], "600 K": [-0.3, -0.18, -0.06, 0.08], "900 K": [-0.52, -0.34, -0.16, 0.03]}, "conductivity_mass_in_electron_masses": {"300 K": [1.2, 1.2, 1.2, 1.4], "600 K": [1.5, 1.5, 1.5, 1.7], "900 K": [1.9, 1.9, 1.9, 2.1]}, "seebeck_mass_in_electron_masses": {"300 K": [2.8, 2.8, 3.0, 3.6], "600 K": [3.4, 3.4, 3.5, 3.6], "900 K": [3.5, 3.5, 3.5, 3.5]}, "highest_power_factor_over_relaxation_time_1e10_W_per_m_K2_s": {"300 K": 21, "600 K": 46, "900 K": 59}, "doping_at_that_power_factor_per_cm3": {"300 K": 6e+20, "600 K": 1e+21, "900 K": 1e+21}, "seebeck_coefficient_at_that_power_factor_microvolt_per_K": {"300 K": 125, "600 K": 168, "900 K": 211}, "gap_of_these_bands_eV": 2.03}, "structure": {"cell": {"a": 5.553, "c": 10.637}, "sites": [["Ag", "2a", 0, 0, 0], ["Zn", "4d", 0, 0.5, 0.25], ["Ga", "2b", 0, 0, 0.5], ["S", "8i", 0.2313, 0.2313, 0.3702]], "relaxed_in": "r²SCAN", "starting_structure": "a calculated one, made by putting other elements into a structure from the Materials Project or the Crystallography Open Database and relaxing it with the learned potential PET-OMat"}, "ground_state": {"method": "r²SCAN", "program": "our DFT code", "energy_above_hull_meV_per_atom": 10, "magnetic_order": "none"}, "repeats": [{"of": "Boltzmann transport at a constant relaxation time", "report": ["It rests on VASP's bands in r²SCAN, with spin–orbit coupling. Only the bands were repeated. Any amount by which they were moved apart is set by the first code's gaps, and is unchecked. The interpolation, the sums and what is assumed of the scattering are the same for both codes.", "The bands then have a gap of 2.02 eV.", "At the same dopings, the Seebeck coefficients in μV/K are 626, 430, 245 and 100 at 300 K; 742, 544, 348 and 168 at 600 K; 797, 599, 401 and 211 at 900 K.", "The doped conductivities over the relaxation time, in 10¹⁸/(Ω m s), are 0.024, 0.24, 2.4 and 20 at 300 K; 0.019, 0.19, 1.9 and 16 at 600 K; 0.015, 0.15, 1.4 and 13 at 900 K."], "run_times": {"this_calculation": ["BoltzTraP2, band interpolation and Boltzmann transport (8 atoms, 10 bands, 182 irreducible k-points): 12 s on 4 vCPUs (AMD EPYC).", "BoltzTraP2, band interpolation and search for valleys (8 atoms, 10 bands, 182 irreducible k-points): 10 s on 4 vCPUs (AMD EPYC)."]}}], "notes_on_the_results": {"notes": ["The bands have a gap of 2.03 eV, against a gap of 2.04 eV without spin–orbit coupling.", "Within 0.3 eV of their top, the valence bands have maxima at Γ (one valley) and at Γ (one valley, shared by 2 bands, 0.05 eV lower).", "The highest power factor is sought among the dopings of 10¹⁷ to 10²¹ per cm³ that give the coefficient the carriers' own sign, and leave the Fermi level within 0.5 eV of the gap. At 600 and 900 K it is still rising at one of those limits."], "on_the_method": {"known_error": "In our only tests with gaps over 1 eV in r²SCAN, on three oxides and TiCoSb, whose gaps reach 2.2 eV, it fell short of all 14 measured coefficients, typically by a third."}}, "run_times": {"this_property": ["Our DFT code, r²SCAN+SOC single point with band energies, 3 runs (8 atoms, 75 k-points): from 12 s (bands at 30 k-points) to 19 s (bands at 84 k-points) on 16 vCPUs (AMD EPYC), summing to 48 s.", "Our DFT code, r²SCAN+SOC single point with band energies (8 atoms, 75 k-points, bands at 7 k-points): 12 s on 4 vCPUs (AMD EPYC).", "BoltzTraP2, band interpolation and Boltzmann transport (8 atoms, 10 bands, 182 irreducible k-points): 11 s on 4 vCPUs (AMD EPYC).", "BoltzTraP2, band interpolation and search for valleys (8 atoms, 10 bands, 182 irreducible k-points): 10 s on 4 vCPUs (AMD EPYC).", "Together these used 15 vCPU-minutes."]}}